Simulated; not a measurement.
{"formula": "Y3Mg3Co", "space_group": "Fd-3m", "property": "orbital make-up of the electronic states", "method": {"name": "r²SCAN, with Löwdin's projections of the states", "program": "our DFT code", "known_error": "In our tests on 61 crystals, our DFT code and VASP agreed within 0.05 eV on a centre and 1 point on a share nine times in ten, but another choice of orbitals often changes a share by 10 to 60% of itself, and typically moves a centre by 0.1 eV, or by 0.3 for an early metal's d and 0.7 for a metal's p."}, "notes": ["Our DFT code projects the states on free atoms' orbitals, made orthogonal by Löwdin's method, and our own script averages over energy, so counts and shares are approximate.", "A shell's centre is the mean energy of the middle 80% of its filled states, over all its element's atoms, and its marks are the means around their 10% and 90% points. Its count includes its share of the bonds, so a formally empty shell has one too.", "Energies are from the Fermi level, and states are counted down to −12 eV, or −17 for Y 4d. A shell may have gaps between its marks, so its centre is a mean and needn't be a level. Weight in a distant band can pull a mark far out, and the centre too.", "Densities of states are of both spins, and are converged to about 5%, except beside narrow peaks and in dips. Those at the Fermi level are averaged over about 0.1 eV, so beside a steep edge they take in its tail.", "The rest of the states lies in shells that aren't named, such as most elements' outer s, or in no orbital, as between the atoms. Most metals' empty p shells aren't projected on, so their neighbours' counts and shares take in part of that weight.", "The d shell of Y is wide enough to take in part of the neighbours' states, so its weight in the filled states and at the Fermi level can be too high.", "The remaining notes are on the crystal's structure and ground state.", "r²SCAN puts the magnetic metals Cr, Fe and Co too low in energy beside many of their compounds, so one that has been made can seem unstable, most of all where that element is among its competing phases."], "values": {"filled_shells": {"Y 4d": {"electrons_per_atom": 2.2, "centre_eV": -1.5, "lower_mark_eV": -2.9, "upper_mark_eV": -0.2}, "Co 3d": {"electrons_per_atom": 8.0, "centre_eV": -1.65, "lower_mark_eV": -2.1, "upper_mark_eV": -1.1}}, "states_at_the_fermi_level_per_eV_per_atom": 0.81, "mean_states_per_eV_per_atom_in_ranges_from_the_fermi_level": {"−1.5 to 0 eV": 0.8, "−0.3 to 0 eV": 0.77, "0 to 0.3 eV": 1.26, "0 to 1.5 eV": 0.83}, "shares_at_the_fermi_level_percent": {"Y 4d": 58, "Co 3d": 9, "the rest": 34}, "states_at_the_fermi_level_per_eV_per_atom_of_its_element": {"Y 4d": 1.09, "Co 3d": 0.48}}, "structure": {"origin_choice": 2, "cell": {"a": 14.173}, "sites": [["Y", "48f", 0.4312, 0.125, 0.125], ["Mg", "16c", 0, 0, 0], ["Mg", "32e", 0.2046, 0.2046, 0.2046], ["Co", "16d", 0.5, 0.5, 0.5]], "relaxed_in": "r²SCAN", "starting_structure": "a calculated one from the Alexandria database"}, "ground_state": {"method": "r²SCAN", "program": "our DFT code", "energy_above_hull_meV_per_atom": 43, "magnetic_order": "none"}, "notes_on_the_results": {"notes": ["Within 1.5 eV of the Fermi level the density of states, per eV and atom and averaged over about 0.1 eV, is highest (1.68) at the lower end of that range. Within 1.5 eV of the Fermi level it is lowest (0.20) at +1.00 eV."]}, "run_times": {"this_property": ["Our DFT code, r²SCAN single point with density of states (28 atoms, 5×5×5 k-mesh, 8×8×8 k-mesh for the density of states): 75 s on 16 vCPUs (Intel Xeon)."]}}